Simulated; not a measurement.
{"formula": "CoCu2Al8", "space_group": "C2/m", "property": "electric field gradients and quadrupole couplings", "method": {"name": "r²SCAN", "program": "dft", "known_error": "In our tests on 74 crystals, 83 quadrupole couplings of various elements lay typically 10% from the measured ones, and within 25% four times in five, though small ones can be far off."}, "notes": ["The gradients are for atoms at rest. Vzz is the tensor's principal value of largest size. A coupling is the size of eQVzz/h, for the isotope's tabulated quadrupole moment Q (Stone, IAEA, INDC(NDS)-0833, 2021). A site's number counts its element's sites in the structure's order.", "The remaining notes are on the crystal's structure and ground state.", "r²SCAN puts the magnetic metals Cr, Fe and Co too low in energy beside many of their compounds, so one that has been made can seem unstable, most of all where that element is among its competing phases."], "caution": "Some of these results are doubtful; see the notes after them.", "structure": {"cell": {"a": 16.434, "b": 4.081, "c": 5.052, "beta": 106.75}, "sites": [["Co", "2a", 0, 0, 0], ["Cu", "4i", 0.3187, 0, 0.2583], ["Al", "4i", 0.0862, 0, 0.4629], ["Al", "4i", 0.1472, 0, 1.014], ["Al", "4i", 0.2646, 0, 0.6845], ["Al", "4i", 0.4692, 0, 0.2128]], "relaxed_in": "r²SCAN", "starting_structure": "a calculated one from the Alexandria database"}, "values": {"sites": {"Co": {"Vzz_1e21_V_per_m2": -5.67, "asymmetry": 0.43, "isotope": "59Co", "quadrupole_coupling_size_MHz": 57.6, "highest_NQR_line_MHz": 12.1}, "Cu": {"Vzz_1e21_V_per_m2": -1.0, "asymmetry": 0.45, "Vzz_axis": "at 57° to its shortest bond (to Al)", "isotope": "63Cu", "quadrupole_coupling_size_MHz": 5.34, "highest_NQR_line_MHz": 2.76}, "Al1": {"Vzz_1e21_V_per_m2": -3.1, "asymmetry": 0.45, "isotope": "27Al", "quadrupole_coupling_size_MHz": 11.0, "highest_NQR_line_MHz": 3.18}, "Al2": {"Vzz_1e21_V_per_m2": -1.61, "asymmetry": 0.41, "isotope": "27Al", "quadrupole_coupling_size_MHz": 5.72, "highest_NQR_line_MHz": 1.66}, "Al3": {"Vzz_1e21_V_per_m2": -1.29, "asymmetry": 0.8, "isotope": "27Al", "quadrupole_coupling_size_MHz": 4.59, "highest_NQR_line_MHz": 1.25}, "Al4": {"Vzz_1e21_V_per_m2": 2.96, "asymmetry": 0.4, "isotope": "27Al", "quadrupole_coupling_size_MHz": 10.5, "highest_NQR_line_MHz": 3.05}}}, "ground_state": {"method": "r²SCAN", "program": "dft", "energy_above_hull_meV_per_atom": 108, "magnetic_order": "none"}, "notes_on_the_results": {"notes": ["At Cu, a coarser mesh of k-points changes the gradient by 8%.", "By Löwdin's projections, Cu's d orbitals hold 9.68 electrons, and dxy + dx²−y² − (dxz + dyz)/2 − dz² is +0.02, with z along the axis of Vzz. These counts move charge from anions to cations, so they compare only between sites with like neighbours, and to about 0.03 electron. A positive imbalance makes Vzz more positive, but uneven p orbitals, which aren't counted, often outweigh it.", "At Co, Al1, Al2, Al3 and Al4, a coarser mesh of k-points may change the gradient by up to a quarter, or by 0.04 × 10²¹ V/m² where it is small.", "Where the asymmetry is near 1, Vzz's sign and axis say little."]}, "run_times": {"this_property": ["r²SCAN single point with electric field gradients, 2 runs (11 atoms): 9 s (576 k-points) and 17 s (1,200 k-points) on 16 vCPUs (AMD EPYC).", "r²SCAN single point (11 atoms, 576 k-points): 11 s on 16 vCPUs (AMD EPYC).", "Together these used 9.9 vCPU-minutes."]}}